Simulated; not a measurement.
{"formula": "Ca3InO", "space_group": "Pm-3m", "property": "electric field gradients and quadrupole couplings", "method": {"name": "r²SCAN", "program": "dft", "known_error": "In our tests on 74 crystals, none a known magnet or with a U, 83 quadrupole couplings lay typically 10% from the measured ones, but small ones can be far off, and in four salts with nearly degenerate d orbitals Fe's Mössbauer splittings were mostly 1.6 to 3 times too large."}, "notes": ["The gradients are for atoms at rest. Vzz is the tensor's principal value of largest size. A coupling is the size of eQVzz/h, for the isotope's tabulated quadrupole moment Q (Stone, IAEA, INDC(NDS)-0833, 2021).", "Spin–orbit coupling is left out, which can move the gradients at and beside In. In our tests it moved some heavy elements' by next to nothing, and Bi's in Bi₂Se₃ by over half.", "The gradients are those of the magnetic state, whose order, uneven filling of the orbitals or slight distortion can give a site a gradient or an asymmetry that the structure's symmetry forbids. Where it makes a site's atoms differ, the largest is given. An NQR line leaves out the hyperfine field of that order, which would split it."], "caution": "The crystal's structure or ground state is in some doubt; see the notes after the results.", "values": {"sites": {"Ca": {"Vzz_1e21_V_per_m2": -2.92, "asymmetry": 0.0, "Vzz_axis": "along ⟨100⟩ (towards a neighbouring O)", "isotope": "43Ca", "quadrupole_coupling_size_MHz": 2.88, "highest_NQR_line_MHz": 0.617}, "In": {"Vzz_1e21_V_per_m2": 0.0}, "O": {"Vzz_1e21_V_per_m2": 0.0}}}, "structure": {"cell": {"a": 4.86}, "sites": [["Ca", "3c", 0, 0.5, 0.5], ["In", "1a", 0, 0, 0], ["O", "1b", 0.5, 0.5, 0.5]], "relaxed_in": "r²SCAN", "starting_structure": "a calculated one, made by putting other elements into a structure from the Materials Project or the Crystallography Open Database and relaxing it with the learned potential PET-OMat"}, "ground_state": {"method": "r²SCAN", "program": "dft", "energy_above_hull_meV_per_atom": 0, "magnetic_order": "ferromagnetic", "kind_of_order_is_decided_in_this_method": false}, "notes_on_the_results": {"notes": ["Among the atoms of Ca, Vzz lies along 3 different directions.", "The remaining notes are on the crystal's structure and ground state.", "DFT often gives a metal weak moments that the real one lacks, so this one's may not be real."]}, "run_times": {"this_property": ["r²SCAN single point with electric field gradients, 2 runs (5 atoms, spin-polarised): 36 s (13×13×13 k-mesh) and 63 s (3,456 k-points) on 4 vCPUs (Intel Xeon)."]}}